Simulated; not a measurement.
{"formula": "CaTa2Rh3", "space_group": "P4/mmm", "property": "orbital make-up of the electronic states", "method": {"name": "r²SCAN, with Löwdin's projections of the states", "program": "our DFT code", "known_error": "In our tests on 61 crystals, our DFT code and VASP agreed within 0.05 eV on a centre and 1 point on a share nine times in ten, but another choice of orbitals often changes a share by 10 to 60% of itself, and typically moves a centre by 0.1 eV, or by 0.3 for an early metal's d and 0.7 for a metal's p."}, "notes": ["Our DFT code projects the states on free atoms' orbitals, made orthogonal by Löwdin's method, and our own script averages over energy, so counts and shares are approximate.", "A shell's centre is the mean energy of the middle 80% of its filled states, over all its element's atoms, and its marks are the means around their 10% and 90% points. Its count includes its share of the bonds, so a formally empty shell has one too.", "Energies are from the Fermi level, and states are counted down to −12 eV, or −17 for Ta 5d. A shell may have gaps between its marks, so its centre is a mean and needn't be a level. Weight in a distant band can pull a mark far out, and the centre too.", "Densities of states are of both spins, and are converged to about 5%, except beside narrow peaks and in dips. Those at the Fermi level are averaged over about 0.1 eV, so beside a steep edge they take in its tail.", "The rest of the states lies in shells that aren't named, such as most elements' outer s, or in no orbital, as between the atoms. Most metals' empty p shells aren't projected on, so their neighbours' counts and shares take in part of that weight.", "The empty d shell of Ca is projected on for the shares, and not for the counts.", "The d shell of Ca is wide enough to take in part of the neighbours' states, so its weight at the Fermi level can be too high.", "These states are calculated without spin–orbit coupling, which would split Ta 5d."], "values": {"filled_shells": {"Ta 5d": {"electrons_per_atom": 3.8, "centre_eV": -3.57, "lower_mark_eV": -5.5, "upper_mark_eV": -0.5}, "Rh 4d": {"electrons_per_atom": 8.3, "centre_eV": -3.32, "lower_mark_eV": -5.1, "upper_mark_eV": -1.5}}, "states_at_the_fermi_level_per_eV_per_atom": 0.89, "mean_states_per_eV_per_atom_in_ranges_from_the_fermi_level": {"−1.5 to 0 eV": 0.56, "−0.3 to 0 eV": 0.74, "0 to 0.3 eV": 1.12, "0 to 1.5 eV": 0.95}, "shares_at_the_fermi_level_percent": {"Ta 5d": 46, "Rh 4d": 36, "Ca 3d": 6, "the rest": 12}, "states_at_the_fermi_level_per_eV_per_atom_of_its_element": {"Ca 3d": 0.31, "Ta 5d": 1.22, "Rh 4d": 0.64}}, "structure": {"cell": {"a": 3.163, "c": 10.627}, "sites": [["Ca", "1a", 0, 0, 0], ["Ta", "2g", 0, 0, 0.344], ["Rh", "1d", 0.5, 0.5, 0.5], ["Rh", "2h", 0.5, 0.5, 0.2153]], "relaxed_in": "r²SCAN", "starting_structure": "a calculated one from the Alexandria database"}, "ground_state": {"method": "r²SCAN", "program": "our DFT code", "energy_above_hull_meV_per_atom": 66, "magnetic_order": "none"}, "notes_on_the_results": {"notes": ["Within 1.5 eV of the Fermi level the density of states, per eV and atom and averaged over about 0.1 eV, is highest (1.20) at +1.10 eV. Within 1.5 eV of the Fermi level it is lowest (0.36) at −1.00 eV."]}, "run_times": {"this_property": ["Our DFT code, r²SCAN single point with density of states, 2 runs (6 atoms, 484 k-points, 3,087-point k-mesh for the density of states): 28 to 30 s each on 4 vCPUs (AMD EPYC).", "Of these, the runs added for the analysis of the shells (methods run: r²SCAN) used 1.9 vCPU-minutes.", "Of these, the runs added for the analysis of the Fermi level (methods run: r²SCAN) used 2.0 vCPU-minutes.", "A calculation may also rest on runs that weren't added for it."]}}